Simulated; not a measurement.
{"series": "Capture at the (0/-1) level of Ir on a group-IV site, in several hosts", "what_changes": "the host", "about": "These values are gathered from the members' own records, and the series may have further members that aren't given here. A pair of members is compared in the methods that have both. The methods disagree on it if two put it in opposite orders, each by more than any stated margin, and it's otherwise too close to tell if one is within that margin. Signs are counted likewise. A percentage is null where the mean size is within the margin. Agreement between methods doesn't show that they're right.", "quantities": [{"quantity": "the level above the valence band, in eV", "methods_and_checks": ["DFT, in supercells of 120 to 224 sites, with the screened hybrid HSE06, r²SCAN with 1/ε∞ of exact exchange (DD-r²SCAN), the middle-range hybrid HISS and plain r²SCAN. Each has its own band edges and its own curves, along the line between the two charges' minima. A small v is a vacancy. HSE06's levels passed their lab check, missing 55 measured ones, mostly in Si, Ge and GaN, by 0.13 eV on average (10% of the gap), while HISS's and r²SCAN's failed it. HSE06's differences within a host missed by 0.14 eV, nearly their own mean size, its only three in oxides were about 0.4 eV too shallow, and no gate oxide or silicon nitride was checked."], "members": [{"member": "Ir_Ge in germanium", "note": "Its own record has further notes. It's outside the gap in r²SCAN.", "HSE06": 0.49, "DD-r²SCAN": 0.51, "HISS": 0.63, "r²SCAN": 0.47}, {"member": "Ir_Si in SiGe, ordered as zinc blende (the real alloy is random)", "note": "Its own record has further notes. The search for starts, in HSE06 or r²SCAN, met a state well under its own lowest Ir_Si(-1), at this charge or another, in which the host had rearranged further or another defect had formed. That state wasn't taken as a start.", "HSE06": 0.83, "DD-r²SCAN": 0.86, "HISS": 1.0, "r²SCAN": 0.71}, {"member": "Ir_Si in silicon", "note": "It's outside the gap in r²SCAN.", "HSE06": 0.93, "DD-r²SCAN": 0.96, "HISS": 1.12, "r²SCAN": 0.78}, {"member": "Ir_Si in 4H-SiC", "note": "It lies on the hexagonal site of Si.", "HSE06": 2.3, "DD-r²SCAN": 2.46, "HISS": 2.58, "r²SCAN": 1.98}, {"member": "Ir_C in diamond", "HSE06": 4.3, "DD-r²SCAN": 4.52, "HISS": 4.74, "r²SCAN": 3.86}], "agreement": {"margin": 0.03, "all methods": {"on_each_member's_sign": {"agree": 5, "disagree": 0}, "on_each_pair's_order": {"agree": 10, "disagree": 0}}, "DD-r²SCAN against HSE06": {"on_each_member's_sign": {"agree": 5, "disagree": 0}, "on_each_pair's_order": {"agree": 10, "disagree": 0}, "mean_difference": 0.092, "mean_absolute_difference_as_percent_of_the_mean_size": 5.2, "mean_absolute_difference_in_changes_between_members_as_percent_of_their_mean_size": 5.8}, "HISS against HSE06": {"on_each_member's_sign": {"agree": 5, "disagree": 0}, "on_each_pair's_order": {"agree": 10, "disagree": 0}, "mean_difference": 0.244, "mean_absolute_difference_as_percent_of_the_mean_size": 13.8, "mean_absolute_difference_in_changes_between_members_as_percent_of_their_mean_size": 7.8}, "r²SCAN against HSE06": {"on_each_member's_sign": {"agree": 5, "disagree": 0}, "on_each_pair's_order": {"agree": 10, "disagree": 0}, "mean_difference": -0.21, "mean_absolute_difference_as_percent_of_the_mean_size": 11.9, "mean_absolute_difference_in_changes_between_members_as_percent_of_their_mean_size": 11.4}}}, {"quantity": "the mean of the two charges' relaxation energies, in eV", "methods_and_checks": ["DFT, in supercells of 120 to 224 sites, with the screened hybrid HSE06, r²SCAN with 1/ε∞ of exact exchange (DD-r²SCAN), the middle-range hybrid HISS and plain r²SCAN. Each has its own band edges and its own curves, along the line between the two charges' minima. A small v is a vacancy. These missed their lab check: 20 in HSE06, mostly in GaN, were too large by 0.17 eV on average (53% of their mean), as an offset and not a factor, though changes within a host were good to 28%."], "members": [{"member": "Ir_Ge in germanium", "note": "Its own record has further notes."}, {"member": "Ir_Si in SiGe, ordered as zinc blende (the real alloy is random)", "note": "Its own record has further notes.", "HSE06": 0.19, "DD-r²SCAN": 0.17, "r²SCAN": 0.13}, {"member": "Ir_Si in silicon", "HISS": 0.17}, {"member": "Ir_Si in 4H-SiC", "note": "It lies on the hexagonal site of Si.", "HSE06": 0.29, "DD-r²SCAN": 0.3, "HISS": 0.33, "r²SCAN": 0.27}, {"member": "Ir_C in diamond", "HSE06": 0.24, "DD-r²SCAN": 0.24, "HISS": 0.26}]}, {"quantity": "the classical barrier to capturing an electron, in eV, where the level is in the gap and the curves give one under 2.5", "methods_and_checks": ["DFT, in supercells of 120 to 224 sites, with the screened hybrid HSE06, r²SCAN with 1/ε∞ of exact exchange (DD-r²SCAN), the middle-range hybrid HISS and plain r²SCAN. Each has its own band edges and its own curves, along the line between the two charges' minima. A small v is a vacancy. These missed their lab check: half of 16 in HSE06 were 0.12 to 2.3 eV where the measured activation energy is under 0.09, so a high one doesn't show that the real capture is slow."], "members": [{"member": "Ir_Ge in germanium", "note": "Its own record has further notes. HSE06's is not found, as too few points count. DD-r²SCAN's rests on an extended curve.", "DD-r²SCAN": 0.0}, {"member": "Ir_Si in SiGe, ordered as zinc blende (the real alloy is random)", "note": "Its own record has further notes. HSE06's and HISS's rest on an extended curve.", "HSE06": 0.02, "HISS": 0.04, "r²SCAN": 0.01}, {"member": "Ir_Si in silicon", "note": "HSE06's, DD-r²SCAN's and HISS's rest on an extended curve.", "HSE06": 0.0, "DD-r²SCAN": 0.0, "HISS": 0.02}, {"member": "Ir_Si in 4H-SiC", "note": "It lies on the hexagonal site of Si. HSE06's, DD-r²SCAN's, HISS's and r²SCAN's rest on an extended curve."}, {"member": "Ir_C in diamond", "note": "HSE06's is not found, as too few points count. HISS's and r²SCAN's rest on an extended curve.", "r²SCAN": 0.09}]}, {"quantity": "the classical barrier to capturing a hole, in eV, where the level is in the gap and the curves give one under 2.5", "methods_and_checks": ["DFT, in supercells of 120 to 224 sites, with the screened hybrid HSE06, r²SCAN with 1/ε∞ of exact exchange (DD-r²SCAN), the middle-range hybrid HISS and plain r²SCAN. Each has its own band edges and its own curves, along the line between the two charges' minima. A small v is a vacancy. These missed their lab check: half of 16 in HSE06 were 0.12 to 2.3 eV where the measured activation energy is under 0.09, so a high one doesn't show that the real capture is slow."], "members": [{"member": "Ir_Ge in germanium", "note": "Its own record has further notes. HSE06's, DD-r²SCAN's and HISS's rest on an extended curve."}, {"member": "Ir_Si in SiGe, ordered as zinc blende (the real alloy is random)", "note": "Its own record has further notes. HSE06's, DD-r²SCAN's, HISS's and r²SCAN's rest on an extended curve."}, {"member": "Ir_Si in silicon", "note": "HSE06's is not found, as too few points count."}, {"member": "Ir_Si in 4H-SiC", "note": "It lies on the hexagonal site of Si. HSE06's is over 2.5."}, {"member": "Ir_C in diamond", "note": "HSE06's is over 2.5."}]}]}